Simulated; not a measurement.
{"formula": "La8CoNiIr2", "space_group": "Cmmm", "property": "plasma frequency and Fermi velocity", "method": {"name": "r²SCAN", "program": "The DFT code and BoltzTraP2 26.3.1", "known_error": "In our tests on 28 metals, its plasma frequencies missed the measured ones by 13% in the median and were mostly too high, most of all in the magnets Fe and FeSn, at 1.7 and 2.6 times the measured."}, "notes": ["BoltzTraP2 interpolated the bands from 653 irreducible k-points. The sums over the Fermi surface are at 300 K, without spin–orbit coupling. The plasma frequency is Drude's, unscreened. All electrons are taken to have one mean free path λ, which isn't calculated. Correlations that make electrons heavier are left out.", "The remaining notes are on the crystal's structure and ground state.", "r²SCAN puts the magnetic metals Cr, Fe and Co too low in energy beside many of their compounds, so one that has been made can seem unstable, most of all where that element is among its competing phases."], "structure": {"cell": {"a": 9.458, "b": 9.85, "c": 8.438}, "sites": [["La", "4i", 0, 0.3081, 0], ["La", "4j", 0, 0.3107, 0.5], ["La", "8o", 0.1845, 0, 0.2431], ["Co", "2a", 0, 0, 0], ["Ni", "2d", 0, 0, 0.5], ["Ir", "4l", 0, 0.5, 0.2502]], "relaxed_in": "r²SCAN", "starting_structure": "a calculated one from the Alexandria database"}, "values": {"plasma_frequency_eV": 2.57, "rms_fermi_velocity_1e5_m_per_s": 3.35, "resistivity_times_mean_free_path_1e-16_ohm_m2": 26.5, "lowest_plasma_frequency_eV": 2.17, "highest_plasma_frequency_eV": 2.94, "resistivity_times_mean_free_path_along_best_axis_1e-16_ohm_m2": 21.5, "resistivity_times_mean_free_path_along_worst_axis_1e-16_ohm_m2": 34.8}, "ground_state": {"method": "r²SCAN", "program": "dft", "energy_above_hull_meV_per_atom": 55, "magnetic_order": "none"}, "notes_on_the_results": {"notes": ["The plasma frequency is 2.94 eV along a, 2.55 along c and 2.17 along b, with a root mean square of 2.57. On their own k-mesh, these sums have 0.74 states per eV and atom at the Fermi level.", "The resistivity times λ is 21.5 × 10⁻¹⁶ Ω m² along a, 26.3 along c and 34.8 along b, with a harmonic mean of 26.5."]}, "run_times": {"this_property": ["r²SCAN single point with band energies, 7 runs (12 atoms, 108 k-points): from 10 s (bands at 42 k-points) to 59 s (bands at 320 k-points) on 16 vCPUs (AMD EPYC), summing to 4.5 min.", "BoltzTraP2, band interpolation and Boltzmann transport, 4 runs (12 atoms, 9 bands): from 3 s (42 irreducible k-points) to 5 s (653 irreducible k-points) on 4 vCPUs (AMD EPYC), summing to 15 s.", "Together these used 72 vCPU-minutes."]}}